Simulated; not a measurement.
{"formula": "SO3", "space_group": "P2_1/c", "property": "lattice thermal conductivity", "of": {"temperature_K": 300}, "method": {"name": "the phonons' Boltzmann equation with three-phonon, four-phonon and isotope scattering, and wave-like tunnelling between branches, on forces from r²SCAN+rVV10", "program": "The DFT code, and phono3py 4.13, with our own scripts for the force constants, the four-phonon rates and the isotopes' scattering", "known_error": "In our test of r²SCAN+rVV10 near 300 K on 14 crystals of layers or chains, and none of molecules, it was typically a factor of 1.4 from the measured value, and mostly too high. Our first tests had four-phonon rates from the quartic constants alone. With this record's method, on r²SCAN's or r²SCAN+rVV10's forces from the DFT code, 68 crystals' conductivities near 300 K lay a median of 12% above their measured values, and missed them by a factor of 1.3 on average. Most of those have no molecular ion."}, "notes": ["The conductivity is a mean over directions, for the perfect lattice as it is at 0 K, whether or not that survives to this temperature.", "The force constants were fitted to the forces in 86 randomly displaced supercells, with Born charges found by perturbation theory with r²SCAN.", "Across weak bonds the value is the least sure: in three layered crystals, other random supercells moved it by 11 to 24%, and the ratio of the best direction to the worst by up to 37%.", "The strongest bonds set the cubic forces' share, which says little of a loosely held atom.", "The carriers' medians are weighted by the heat that each mode carries, and that of the free path needn't be the product of the other two. These medians follow whichever modes still carry the heat, so more scattering can raise them.", "The carriers' speed along a direction is only its part that way, and the figures that name no direction are of the mean.", "Branches are counted from the lowest at each wavevector.", "The phonons' mesh has 385 wavevectors, and a listed mode's share of the heat is that of all its equivalent wavevectors together. The modes nearest Γ also stand for the longer waves that the mesh misses, so their shares, and those of the lowest frequencies, depend on the mesh. The four-phonon rates are sampled at random, so the lifetime and share of a mode that is scattered mostly that way can be far off.", "Tunnelling between branches is in the conductivity, and is left out of the shares of the heat and of the medians. Tunnelling isn't calculated again for any figure in grains, with one isotope or without four-phonon scattering.", "The grains' walls are taken to scatter every phonon.", "Wavevectors q are in the reciprocal axes of the conventional cell.", "The remaining notes are on the crystal's structure and ground state.", "The gap in r²SCAN+rVV10 is typically 20 to 30% too narrow, by our tests."], "values": {"conductivity_W_per_m_K": 2.8, "conductivity_by_axis_W_per_m_K": {"a": 1.0, "b": 6.4, "c": 0.97}, "principal_conductivities_W_per_m_K": [0.95, 1.1, 6.4], "isotopically_pure_conductivity_W_per_m_K": 2.8, "conductivity_in_100_nm_grains_W_per_m_K": 2.6, "lattice_thermal_diffusivity_mm2_per_s": 1.4, "isochoric_heat_capacity_MJ_per_m3_K": 2.02, "heat_carriers": {"median_free_path_nm": 5.0, "median_speed_km_per_s": 2.3, "median_lifetime_ps": 1.8, "percent_of_heat_capacity_that_carries_half_the_heat": 8.0}, "heat_carriers_along_the_best_direction": {"median_speed_km_per_s": 2.4, "median_lifetime_ps": 1.6, "percent_of_heat_capacity_that_carries_half_the_heat": 6.6}, "heat_carriers_along_the_worst_direction": {"median_speed_km_per_s": 1.3, "median_lifetime_ps": 3.6, "percent_of_heat_capacity_that_carries_half_the_heat": 1.3}, "frequency_below_which_heat_is_carried_cm-1": {"50%": 267, "90%": 610}, "percent_of_heat_by_frequency_cm-1": {"0 to 100": 41, "100 to 200": 5, "200 to 300": 5, "300 to 400": 15, "400 to 500": 16, "500 to 600": 7, "600 to 700": 5, "700 to 800": 5, "over 800": 1}, "percent_of_heat_by_branch": {"1": 8, "2": 9, "3": 12, "4": 2, "5": 3, "6": 3, "7 to 48": 63}, "modes_that_carry_the_most_heat": [{"branch": 3, "at": "q = (0, 1/11, 1/5)", "equivalent_wavevectors": 4, "frequency_cm-1": 42, "speed_km_per_s": 4.3, "lifetime_ps": 11, "percent_of_heat": 2.6}, {"branch": 3, "at": "q = (0, 1/11, 0)", "equivalent_wavevectors": 2, "frequency_cm-1": 39, "speed_km_per_s": 4.7, "lifetime_ps": 16, "percent_of_heat": 2.6}, {"branch": 26, "at": "q = (0, 1/11, 1/5)", "equivalent_wavevectors": 4, "frequency_cm-1": 504, "speed_km_per_s": 11, "lifetime_ps": 2.1, "percent_of_heat": 1.6}, {"branch": 3, "at": "q = (1/7, 1/11, 0)", "equivalent_wavevectors": 4, "frequency_cm-1": 45, "speed_km_per_s": 3.8, "lifetime_ps": 6.7, "percent_of_heat": 1.3}, {"branch": 3, "at": "q = (1/7, 1/11, −1/5)", "equivalent_wavevectors": 4, "frequency_cm-1": 46, "speed_km_per_s": 3.6, "lifetime_ps": 6.8, "percent_of_heat": 1.2}, {"branch": 26, "at": "q = (1/7, 1/11, −1/5)", "equivalent_wavevectors": 4, "frequency_cm-1": 490, "speed_km_per_s": 9.8, "lifetime_ps": 1.2, "percent_of_heat": 0.7}, {"branch": 2, "at": "q = (1/7, 1/11, 0)", "equivalent_wavevectors": 4, "frequency_cm-1": 26, "speed_km_per_s": 2.2, "lifetime_ps": 9.9, "percent_of_heat": 0.7}, {"branch": 26, "at": "q = (1/7, 1/11, 0)", "equivalent_wavevectors": 4, "frequency_cm-1": 487, "speed_km_per_s": 8.4, "lifetime_ps": 1.4, "percent_of_heat": 0.6}], "heat_capacity_weighted_anharmonic_linewidth_percent_of_frequency": 2.0, "cubic_forces_at_classical_thermal_displacements_percent_of_harmonic": 13, "four_phonon_percent_of_heat_carrying_phonons_scattering": 18, "tunnelling_percent_of_conductivity": 5}, "structure": {"cell": {"a": 6.062, "b": 4.03, "c": 8.85, "beta": 109.95}, "sites": [["S", "4e", 0.1807, 0.024, 0.295], ["O", "4e", 0.0029, 0.2268, 0.6645], ["O", "4e", 0.2868, 0.1961, 0.4403], ["O", "4e", 0.2977, 0.6472, 0.7059]], "relaxed_in": "r²SCAN+rVV10", "starting_structure": "a measured one from the Crystallography Open Database"}, "ground_state": {"method": "r²SCAN+rVV10", "program": "dft", "energy_above_hull_meV_per_atom": 0, "magnetic_order": "none"}, "notes_on_the_results": {"notes": ["The isotopes' scattering is by Tamura's formula, with each atom's density of modes from our own sum over 20,833 wavevectors, in place of phono3py's widths.", "The four-phonon rates are our own sum of the golden rule. Beside the quartic constants, their amplitude has the cubic ones in second order, which cancel much of the quartic term where stiff bonds swing.", "Resonances, which the three-phonon rates already count, are subtracted from the four-phonon ones, and a rate that then falls below zero is set to zero.", "The direction of the lowest principal value lies 26° from c.", "The conductivity would be 28% higher without four-phonon scattering, and 7% lower in the relaxation-time approximation.", "Our own correction for the longest sound waves, which phono3py's mesh samples poorly, gives 5% of the conductivity.", "A separate calculation of its harmonic spectrum, by frozen waves, found no imaginary mode at its own wavevectors.", "The remaining notes are on the crystal's structure and ground state.", "Its volume ends 8% smaller than in the measured structure from which it began. The calculation leaves out thermal and zero-point expansion."]}, "run_times": {"this_property": ["Drawing of randomly displaced supercells: 3 s on 4 vCPUs (AMD EPYC).", "r²SCAN+rVV10 single point, 76 runs: from 10 s (48 atoms, 2×2×2 k-mesh) to 51 s (80 atoms, 6 k-points) on 16 vCPUs, summing to 38 min.", "r²SCAN+rVV10 single point, 14 runs: from 24 s (48 atoms, 4 k-points) to 52 s (64 atoms, 3 k-points) on 4 vCPUs (AMD EPYC), summing to 10 min.", "r²SCAN DFPT permittivity and Born charges with their ground state (16 atoms, 50 k-points): 77 s on 16 vCPUs (AMD EPYC).", "phono3py and our own script, phonon Boltzmann transport with three-phonon scattering and randomly sampled four-phonon processes, after a fit of force constants to given forces (16 atoms, 385 three-phonon q-points): 9.4 min on 16 vCPUs (AMD EPYC).", "Together these used 14 vCPU-hours."]}}